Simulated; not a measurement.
{"formula": "ErPdBi", "space_group": "F-43m", "property": "cell", "units": {"volume": "Å³ per atom", "a": "Å"}, "notes": ["A calculated cell leaves out zero-point and thermal expansion, unless its method names them.", "The starting structure is a calculated one from the Materials Project, with 3 atoms in the primitive cell.", "Our PAW files hold the 4f electrons of Er in the core, as those of a trivalent ion, so its 4f moments and levels are left out unless a method treats that shell by name.", "A method without structure_from relaxed the crystal itself. Its time sums all of its runs on this crystal, with any search of magnetic orders. A method with structure_from starts from that ground state, whose runs its time leaves out, and so does one with relaxed_again_from, which then relaxes the crystal by its own method. Runs on elements and free atoms, which many crystals share, are mostly left out too. Machines differ, so like runs' times can differ severalfold. K-points are counted before symmetry."], "calculated": {"the local density approximation": [{"method": "LDA", "program": "our DFT code", "values": {"volume": 23.04, "a": 6.515}, "vCPU_hours": 0.11, "longest_run": "Our DFT code, LDA relaxation (3 atoms, 15×15×15 k-mesh, 4 steps): 31 s on 4 vCPUs (Intel Xeon)"}], "GGAs": [{"method": "AM05", "program": "VASP 6.6.1", "values": {"volume": 23.78, "a": 6.584}}, {"method": "BLYP", "program": "our DFT code", "values": {"volume": 26.34, "a": 6.812}, "vCPU_hours": 0.11, "longest_run": "Our DFT code, BLYP relaxation (3 atoms, 14×14×14 k-mesh, 4 steps): 31 s on 4 vCPUs (Intel Xeon)"}, {"method": "PBE", "program": "our DFT code", "values": {"volume": 24.96, "a": 6.691}, "vCPU_hours": 0.11, "longest_run": "Our DFT code, PBE relaxation (3 atoms, 14×14×14 k-mesh, 4 steps): 29 s on 4 vCPUs (Intel Xeon)"}, {"method": "PBEsol", "program": "our DFT code", "values": {"volume": 23.77, "a": 6.582}, "vCPU_hours": 0.096, "longest_run": "Our DFT code, PBEsol relaxation (3 atoms, 14×14×14 k-mesh, 2 steps): 15 s on 4 vCPUs (Intel Xeon)"}, {"method": "revPBE", "program": "our DFT code", "values": {"volume": 25.49, "a": 6.738}, "vCPU_hours": 0.11, "longest_run": "Our DFT code, revPBE relaxation (3 atoms, 14×14×14 k-mesh, 4 steps): 31 s on 4 vCPUs (Intel Xeon)"}, {"method": "RPBE", "program": "our DFT code", "values": {"volume": 25.7, "a": 6.756}, "vCPU_hours": 0.11, "longest_run": "Our DFT code, RPBE relaxation (3 atoms, 14×14×14 k-mesh, 4 steps): 29 s on 4 vCPUs (Intel Xeon)"}], "GGAs with dispersion forces": [{"method": "BEEF-vdW", "program": "VASP 6.6.1", "values": {"volume": 25.48, "a": 6.737}}, {"method": "optB86b-vdW", "program": "VASP 6.6.1", "values": {"volume": 24.29, "a": 6.63}}, {"method": "optB88-vdW", "program": "VASP 6.6.1", "values": {"volume": 24.76, "a": 6.673}}, {"method": "PBE+D3", "program": "our DFT code", "values": {"volume": 23.99, "a": 6.603}, "vCPU_hours": 0.1, "longest_run": "Our DFT code, PBE+D3 relaxation (3 atoms, 14×14×14 k-mesh, 4 steps): 27 s on 4 vCPUs (Intel Xeon)"}, {"method": "rev-vdW-DF2", "program": "VASP 6.6.1", "values": {"volume": 24.39, "a": 6.639}}, {"method": "revPBE+D3", "program": "our DFT code", "values": {"volume": 23.66, "a": 6.572}, "vCPU_hours": 0.1, "longest_run": "Our DFT code, revPBE+D3 relaxation (3 atoms, 14×14×14 k-mesh, 4 steps): 29 s on 4 vCPUs (Intel Xeon)"}, {"method": "rVV10", "program": "VASP 6.6.1", "values": {"volume": 25.56, "a": 6.744}}, {"method": "vdW-DF-cx", "program": "VASP 6.6.1", "values": {"volume": 23.93, "a": 6.597}}, {"method": "vdW-DF2", "program": "VASP 6.6.1", "values": {"volume": 27.25, "a": 6.89}}, {"method": "vdW-DF3-opt2", "program": "VASP 6.6.1", "values": {"volume": 24.28, "a": 6.629}}], "meta-GGAs": [{"method": "LAK", "program": "VASP 6.6.1", "values": {"volume": 25.9, "a": 6.774}}, {"method": "MS2", "program": "VASP 6.6.1", "values": {"volume": 23.75, "a": 6.581}}, {"method": "OFR2", "program": "VASP 6.6.1", "values": {"volume": 23.81, "a": 6.586}}, {"method": "revTPSS", "program": "VASP 6.6.1", "values": {"volume": 23.95, "a": 6.599}}, {"method": "r²SCAN", "program": "our DFT code", "values": {"volume": 24.33, "a": 6.634}}, {"method": "r²SCAN", "program": "VASP 6.6.1", "values": {"volume": 24.36, "a": 6.637}}, {"method": "r²SCAN+D3", "program": "our DFT code", "values": {"volume": 23.92, "a": 6.596}, "vCPU_hours": 0.11, "longest_run": "Our DFT code, r²SCAN+D3 relaxation (3 atoms, 14×14×14 k-mesh, 5 steps): 20 s on 4 vCPUs (Intel Xeon)"}, {"method": "r²SCAN+D4", "program": "our DFT code", "values": {"volume": 24.12, "a": 6.615}, "vCPU_hours": 0.11, "longest_run": "Our DFT code, r²SCAN+D4 relaxation (3 atoms, 14×14×14 k-mesh, 5 steps): 19 s on 4 vCPUs (Intel Xeon)"}, {"method": "r²SCAN+rVV10", "program": "our DFT code", "values": {"volume": 23.97, "a": 6.601}}, {"method": "SCAN", "program": "VASP 6.6.1", "values": {"volume": 23.82, "a": 6.588}}], "hybrid functionals": [{"method": "B3LYP", "program": "our DFT code", "values": {"volume": 25.46, "a": 6.735}, "vCPU_hours": 1.6, "longest_run": "Our DFT code, B3LYP relaxation (3 atoms, 7×7×7 k-mesh, 5 steps): 3.3 min on 16 vCPUs (Intel Xeon)"}, {"method": "HSE06", "program": "our DFT code", "values": {"volume": 24.27, "a": 6.629}, "vCPU_hours": 1.6, "longest_run": "Our DFT code, HSE06 relaxation (3 atoms, 7×7×7 k-mesh, 4 steps): 2.5 min on 16 vCPUs (Intel Xeon)"}, {"method": "HSE06+D3", "program": "our DFT code", "values": {"volume": 22.97, "a": 6.508}, "vCPU_hours": 1.2, "longest_run": "Our DFT code, HSE06+D3 relaxation (3 atoms, 7×7×7 k-mesh, 5 steps): 77 s on 16 vCPUs (AMD EPYC)"}, {"method": "HSEsol", "program": "our DFT code", "values": {"volume": 23.51, "a": 6.558}, "vCPU_hours": 1.5, "longest_run": "Our DFT code, HSEsol relaxation (3 atoms, 7×7×7 k-mesh, 5 steps): 82 s on 16 vCPUs (AMD EPYC)"}, {"method": "PBE0", "program": "our DFT code", "values": {"volume": 24.25, "a": 6.627}, "vCPU_hours": 1.4, "longest_run": "Our DFT code, PBE0 relaxation (3 atoms, 7×7×7 k-mesh, 4 steps): 66 s on 16 vCPUs (AMD EPYC)"}, {"method": "r²SCAN0", "program": "our DFT code", "values": {"volume": 23.96, "a": 6.6}, "vCPU_hours": 1.3, "longest_run": "Our DFT code, r²SCAN0 relaxation (3 atoms, 7×7×7 k-mesh, 4 steps): 66 s on 16 vCPUs (AMD EPYC)"}, {"method": "r²SCANh", "program": "our DFT code", "values": {"volume": 24.16, "a": 6.618}, "vCPU_hours": 1.7, "longest_run": "Our DFT code, r²SCANh relaxation (3 atoms, 7×7×7 k-mesh, 4 steps): 2.3 min on 16 vCPUs (Intel Xeon)"}]}}